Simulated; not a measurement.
{"formula": "Cs3TmAc2Se6", "space_group": "C2/m", "property": "effective masses", "method": {"name": "r²SCAN+rVV10 without spin–orbit coupling or phonons, as the bare bands' conductivity masses, averaged over each edge's carriers at 300 K", "program": "Our DFT code and BoltzTraP2 26.3.1", "known_error": "We have no test with 4f electrons in the core, and in our tests against HSE06 with spin–orbit coupling, r²SCAN's mean masses were 8% off for the electrons of 12 semiconductors and 13% off for the holes of nine, which were mostly too light."}, "notes": ["A carrier's mass is the harmonic mean over directions.", "The distance to the next band is the least at one k-point, among the states within 0.1 eV of the edge.", "Spin–orbit coupling on its heavy atoms can change the masses markedly.", "Real 4f levels, which are left out, can lie within the gap, and then take the place of a band edge.", "Coordinates of k are in the reciprocal axes of the conventional cell.", "The remaining notes are on the crystal's structure and ground state.", "Tm is calculated as trivalent, with its 4f electrons held in the core, so their moment and levels are left out. Its PAW file is pslibrary's, regenerated with an added f projector that was set by agreement with VASP.", "Tm's empty 4f level may really lie below the conduction band, and narrow the gap.", "The gap in r²SCAN+rVV10 is usually too narrow, unless a real 4f level lies inside it.", "With spin–orbit coupling a gap in r²SCAN+rVV10 is usually too narrow, so it needn't be nearer the real one than the gap without.", "The ground state's values with spin–orbit coupling are our DFT code's without it, plus the changes that VASP finds in r²SCAN, since our DFT code can't add it with our PAW files that hold 4f electrons in the core."], "caution": "The crystal's structure or ground state is in some doubt; see the notes after the results.", "structure": {"cell": {"a": 7.707, "b": 13.343, "c": 8.725, "beta": 107.15}, "sites": [["Cs", "2a", 0, 0, 0], ["Cs", "4g", 0, 0.329, 0], ["Tm", "2d", 0, 0.5, 0.5], ["Ac", "4h", 0, 0.1663, 0.5], ["Se", "4i", 0.2549, 0, 0.6947], ["Se", "8j", 0.2193, 0.3448, 0.6925]], "relaxed_in": "r²SCAN+rVV10", "starting_structure": "a calculated one from the Alexandria database"}, "values": {"electron_mass_mₑ": 0.52, "electron_masses_by_direction_mₑ": {"along b": 0.49, "normal to the bc plane": 0.5, "along c": 0.59}, "electron_density_of_states_mass_mₑ": 1.1, "effective_density_of_conduction_states_at_300_K_per_cm3": 3.1e+19, "conduction_bottom_at": "zone-boundary point k = (0, 1, 0)", "distance_to_the_next_conduction_band_eV": 0.35, "hole_mass_mₑ": 1.3, "hole_masses_by_direction_mₑ": {"along a": 0.95, "along b": 1.0, "normal to the ab plane": 3.6}, "hole_density_of_states_mass_mₑ": 2.2, "effective_density_of_valence_states_at_300_K_per_cm3": 8.1e+19, "valence_top_at": "Γ", "distance_to_the_next_valence_band_eV": 0.0}, "ground_state": {"method": "r²SCAN+rVV10", "program": "our DFT code", "energy_above_hull_meV_per_atom": 19, "magnetic_order_without_4f_moments": "none"}, "notes_on_the_results": {"notes": ["The remaining notes are on the crystal's structure and ground state.", "The ground state's band edges weren't searched for again with spin–orbit coupling, so its gap with that may be too wide."]}, "run_times": {"this_property": ["Our DFT code, r²SCAN+rVV10 single point with band energies, 6 runs (12 atoms, 3×3×3 k-mesh): from 15 s (bands at 29 k-points) to 83 s (bands at 320 k-points) on 16 vCPUs (Intel Xeon), summing to 5.2 min.", "BoltzTraP2, band interpolation and Boltzmann transport (12 atoms, 9 bands, 578 irreducible k-points): 27 s on 4 vCPUs (Intel Xeon).", "Together these used 85 vCPU-minutes."]}}